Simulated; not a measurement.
{"subject": "InGaZnO₄ with Y on 11.1% of the In sites (1.4×10²¹ cm⁻³)", "series": ["Dopants on 11.1% of the In sites of InGaZnO₄ (1.4×10²¹ cm⁻³)", "Y on In in InGaZnO₄"], "host": {"name": "InGaZnO₄", "space_group": "R3m", "conventional_vectors_ang": {"a": [-1.655, 2.867, 0.0], "b": [3.311, 0.0, 0.0], "c": [0.0, 0.0, -25.765]}, "about": "Its lattice was relaxed beforehand in our DFT code, with r²SCAN. It's a crystal with its Ga and Zn in separate layers. Real IGZO has those mixed, and in transistors is mostly amorphous.", "conduction_edge_at": "Γ", "valence_edge_at": "0.33 of the way from Γ to Z"}, "cell": {"about": "One neutral dopant in a periodic cell with the undoped lattice, so the dopants form an ordered array, all of them substitutional, with no pairs, clusters or compensating defects. It doesn't show whether so much can be dissolved, or how much of it would be active in a real sample. In particular, one neutral dopant can't form a negative DX centre by taking another's electron.", "formula": "Zn9In8Ga9O36Y", "nearest_dopants_apart_ang": 9.9, "vectors_ang": [[-4.966, 8.601, 0.0], [9.932, 0.0, 0.0], [4.966, -0.956, -8.588]]}, "structure": {"method": "r²SCAN in VASP 6.6.1 (our patched build), on a k-mesh of 3×3×3, through Γ, with our own optimiser. PBEsol first relaxed 6 starts with no symmetry in a cell of 63 atoms: the dopant on its site, with its neighbours moved out or in, with a bond broken in either of two ways, and shaken. r²SCAN then relaxed the lowest few there, each with the symmetry that it nearly had, and the best once more with no symmetry and a bond stretched. A form with less symmetry is taken only if it's lower by about 0.03 eV. In r²SCAN, a dopant whose valence differs from the replaced atom's began with a moment, and unless one is given lost it, or was lower without it. A hybrid's own relaxation, which wasn't run, might trap a carrier that this leaves free.", "site": "In site, beside 6 O", "point_group": "m", "dopant's_move_ang": 0.15, "bonds_ang": ["O 2.249", "O 2.251", "O 2.251", "O 2.283", "O 2.290", "O 2.290"], "the_replaced_atom's_bonds_ang": ["O 2.185", "O 2.185", "O 2.185", "O 2.191", "O 2.191", "O 2.191"], "atoms_near_the_dopant_ang": ["Y 0.000 0.000 0.000", "O 0.000 2.043 -0.940", "O 1.768 -1.024 -0.944", "O -1.768 -1.024 -0.944", "O 0.000 -1.945 1.195", "O 1.688 0.967 1.207", "O -1.688 0.967 1.207", "O 0.000 -0.001 -2.691", "In 3.331 -0.003 0.159", "In -3.331 -0.003 0.159", "In -1.668 2.885 0.176", "In 1.667 2.885 0.176", "In 1.668 -2.888 0.174", "In -1.668 -2.888 0.174", "Ga 0.000 1.935 -2.872", "Ga 1.676 -0.969 -2.878", "Ga -1.676 -0.969 -2.878", "Zn 0.000 -1.916 3.156", "Zn 1.660 0.957 3.173", "Zn -1.660 0.957 3.173", "O 0.000 -0.009 3.727", "O 3.301 1.910 -0.928", "O -3.301 1.910 -0.928", "O 0.000 -3.816 -0.926", "O 3.321 -1.912 1.226", "O -3.321 -1.912 1.226", "O 0.000 3.835 1.218"], "notes": ["This cell's shape keeps only a mirror of the crystal's symmetry."]}, "lattice_strain": {"method": "r²SCAN in VASP 6.6.1 (our patched build): the doped cell's stress, less the undoped cell's and corrected for the plane waves' cutoff and the forces left on its atoms, over the host's stiffness. This is the strain that would free the cell, to first order, averaged over the dopant's orientations. It includes the free carriers' own effect. The bands below are at the undoped lattice, and the gap's further change is the undoped host's under this strain, in r²SCAN.", "known_error": "Against measured lattices, for 17 dopants in Si, Ge, diamond, GaAs, GaSb and two oxides, the median error in the strain over the dopants' density was 0.25 Å³, or 9%, with every sign right, which passed our check. In those oxides, Nb's in SrTiO₃ was 1% too large, and Sn's in In₂O₃ 37% too small. It has no layered host.", "mean_linear_strain_percent": 0.189, "by_axis_percent": {"across c": 0.397, "along c": -0.227}, "linear_strain_over_the_dopants'_density_ang3": 1.39, "gap's_further_change_eV": -0.011}, "bands": {"method": "Each method is a self-consistent run in VASP 6.6.1 (our patched build) on the structure above, with a Gaussian smearing of 0.08 eV and no spin–orbit coupling. Our own script unfolds its orbitals by projecting them on the host's Bloch states. A doped cell's band edge is where most of the weight of the host's edge state has gone, so the dopant's own states may lie in the gap beyond it. Where the dopant splits degenerate states, an edge or valley is the mean of those that fold onto one k-point of the cell. Changes are from the same cell with no dopant, and an edge's own shift is against the mean potential at the cores of the host's atoms beyond the dopant's neighbours. A share on an atom is that of the weight within all the atoms' spheres. Carriers count as free where over half of their orbital (or 35%, if that gives a whole number of them) lies on the host's few states nearest the edge, or nearly all on its nearest dozen, and the edge itself holds some. Two filled orbitals that share one such state evenly count as one. The plane waves reach 430 eV, with the PAW files Ga_d_GW, In_d_GW, O_GW, Y_sv and Zn_GW. The array folds host states near the conduction edge onto each other, and the dopant's self-consistent potential mixes them. The scattering potential is the root-mean-square matrix element between those that first become nearly level, about 1.51 eV from the edge and 0.73 Å⁻¹ apart, times the cell's volume. Where a second band is nearly level at the same wavevector, the mean includes the element with it too, which may be zero by symmetry. In the Born approximation the rate of scattering between them goes as its square. It isn't a mobility, and says nothing of scattering between other states. It's left out where the dopant mixes them strongly with further levels.", "known_error": "For 11 isovalent dopants in tetrahedral hosts and In₂O₃, HSE06's change of gap, with the lattice free, always had the measured sign, and a median error of 0.02 eV, or 18% (15 to 34% in the meta-GGAs). It missed our check on the differences between one host's dopants. In our tests on F in ZnO and Al in Si, a cutoff of 620 eV with finer grids moved the meta-GGAs' change of gap, Fermi level and mass by at most 1%. For Al in 54 atoms of Si, a finer k-mesh moved HSE06's by 3%, 1% and under 1%. The array's shape matters. For 147 dopants in two shapes of cell, scaled to one concentration, r²SCAN's change of gap differed by a median of 0.012 eV (28% of it), and for one in ten by over 0.04 eV, or more than its own size. ", "HSE06, a screened hybrid": {"k_mesh": "2×2×2, shifted off Γ", "spin": "It was run without spin.", "outcome": "It gives no free carriers.", "undoped_gap_eV": 2.995, "gap_change_eV": 0.149, "conduction_edge": {"shift_eV": 0.139, "weight_kept_percent": 96, "on_the_dopant_percent": 0.9}, "valence_edge": {"shift_eV": -0.01, "weight_kept_percent": 98, "on_the_dopant_percent": 0.1}, "gap_between_the_cell's_filled_and_empty_bands_at_the_k_points_run_eV": 3.142, "conduction_band_at_the_level_that_one_electron_for_each_dopant_would_reach": {"slope_over_the_undoped_band's": 1.0, "with_only_the_seven_nearest_put_down_to_the_array": 0.99, "with_the_array's_own_slowing": 0.98, "weight_kept_percent": 96, "on_the_dopant_percent": 0.7, "mostly_in_its_shell": "s", "on_the_replaced_atom_when_undoped_percent": 2.9}, "scattering_potential_for_electrons_eV_ang3": 28.0}, "r²SCAN, a meta-GGA": {"k_mesh": "5×5×5, through Γ", "spin": "It was run without spin.", "outcome": "It gives no free carriers.", "undoped_gap_eV": 1.749, "gap_change_eV": 0.147, "conduction_edge": {"shift_eV": 0.139, "weight_kept_percent": 95, "on_the_dopant_percent": 0.9}, "valence_edge": {"shift_eV": -0.008, "weight_kept_percent": 99, "on_the_dopant_percent": 0.1}, "gap_between_the_cell's_filled_and_empty_bands_at_the_k_points_run_eV": 1.895, "conduction_band_at_the_level_that_one_electron_for_each_dopant_would_reach": {"slope_over_the_undoped_band's": 1.0, "with_only_the_seven_nearest_put_down_to_the_array": 0.99, "with_the_array's_own_slowing": 0.98, "weight_kept_percent": 96, "on_the_dopant_percent": 0.7, "mostly_in_its_shell": "s", "on_the_replaced_atom_when_undoped_percent": 3.0}, "scattering_potential_for_electrons_eV_ang3": 26.0}, "TASK, a meta-GGA made for band gaps": {"k_mesh": "5×5×5, through Γ", "spin": "It was run without spin.", "outcome": "It gives no free carriers.", "undoped_gap_eV": 2.672, "gap_change_eV": 0.149, "conduction_edge": {"shift_eV": 0.14, "weight_kept_percent": 96, "on_the_dopant_percent": 0.8}, "valence_edge": {"shift_eV": -0.009, "weight_kept_percent": 99, "on_the_dopant_percent": 0.1}, "gap_between_the_cell's_filled_and_empty_bands_at_the_k_points_run_eV": 2.82, "conduction_band_at_the_level_that_one_electron_for_each_dopant_would_reach": {"slope_over_the_undoped_band's": 1.0, "with_only_the_seven_nearest_put_down_to_the_array": 1.0, "with_the_array's_own_slowing": 0.98, "weight_kept_percent": 96, "on_the_dopant_percent": 0.6, "mostly_in_its_shell": "s", "on_the_replaced_atom_when_undoped_percent": 2.8}, "scattering_potential_for_electrons_eV_ang3": 35.0}, "LAK, a meta-GGA made for gaps and bonding": {"k_mesh": "5×5×5, through Γ", "spin": "It was run without spin.", "outcome": "It gives no free carriers.", "undoped_gap_eV": 1.981, "gap_change_eV": 0.147, "conduction_edge": {"shift_eV": 0.139, "weight_kept_percent": 95, "on_the_dopant_percent": 0.9}, "valence_edge": {"shift_eV": -0.008, "weight_kept_percent": 99, "on_the_dopant_percent": 0.1}, "gap_between_the_cell's_filled_and_empty_bands_at_the_k_points_run_eV": 2.127, "conduction_band_at_the_level_that_one_electron_for_each_dopant_would_reach": {"slope_over_the_undoped_band's": 1.0, "with_only_the_seven_nearest_put_down_to_the_array": 0.99, "with_the_array's_own_slowing": 0.98, "weight_kept_percent": 96, "on_the_dopant_percent": 0.8, "mostly_in_its_shell": "s", "on_the_replaced_atom_when_undoped_percent": 2.9}, "scattering_potential_for_electrons_eV_ang3": 26.0}, "agreement": "The methods agree on the number of free carriers. At the undoped lattice the gap widens in HSE06, r²SCAN, TASK and LAK."}, "run_times": ["PBEsol relaxation of a doped cell in VASP, 6 runs (63 atoms): 293 to 912 s each on 8 vCPUs (AMD EPYC, Intel Xeon).", "r²SCAN relaxation of a doped cell in VASP, 2 runs (63 atoms): 1,961 to 4,051 s each on 32 vCPUs (AMD EPYC).", "r²SCAN stress of the doped cell in VASP (63 atoms): 6,367 s on 32 vCPUs (AMD EPYC).", "r²SCAN stress of the undoped cell in VASP (63 atoms): 3,792 s on 32 vCPUs (AMD EPYC).", "r²SCAN bands of the doped cell in VASP (63 atoms): 2,216 s on 32 vCPUs (Intel Xeon).", "r²SCAN bands of the undoped cell in VASP (63 atoms): 2,263 s on 32 vCPUs (AMD EPYC).", "TASK bands of the doped cell in VASP (63 atoms): 4,019 s on 32 vCPUs (Intel Xeon).", "TASK bands of the undoped cell in VASP (63 atoms): 4,301 s on 32 vCPUs (AMD EPYC).", "LAK bands of the doped cell in VASP (63 atoms): 1,942 s on 32 vCPUs (AMD EPYC).", "LAK bands of the undoped cell in VASP (63 atoms): 1,437 s on 32 vCPUs (Intel Xeon).", "HSE06 bands of the doped cell in VASP (63 atoms): 8,052 s on 32 vCPUs (AMD EPYC).", "HSE06 bands of the undoped cell in VASP (63 atoms): 5,249 s on 32 vCPUs (AMD EPYC)."]}